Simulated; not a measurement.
{"formula": "HfZrCo2H6", "space_group": "Amm2", "property": "relaxed structure and formation energy", "method": {"name": "r²SCAN", "program": "dft", "known_error": "On magnetic metals in our tests, it missed measured formation enthalpies by 0.08 eV per atom and volumes by 2% on average. Its competing phases and elements may have used any of our builds. Put on one zero, their energies agreed within 0.13 meV per atom in nine of ten, but about one magnetic run in fifty ended in another state."}, "notes": ["A learned potential took the relaxation's first steps, and DFT finished it. No distortion of lower symmetry was looked for, except any that an order of spins or orbitals brings, so the crystal may be unstable against one.", "The values with spin–orbit coupling rest on a further run, with no atom moved and the spins started along c. All the others leave it out.", "The hull is built from a list of measured and predicted phases of these elements, in the same method. Most of those were relaxed by a learned potential and then loosely by DFT, which in a few left the potential's cell as it was.", "In our tests the cohesive energies of 22 transition metals missed by 0.4 eV per atom on average, and a compound carries its elements' errors in proportion.", "The states at the Fermi level are averaged over about 0.1 eV.", "The formation energy leaves out zero-point energy, which matters with so much hydrogen.", "A label such as Co1 counts that element's sites, in the structure's order.", "Our list of phases has no other structure of this formula, so none was compared.", "r²SCAN can give a metal moments that are too large, or that the real one lacks, and can choose the wrong order."], "values": {"formation_energy_eV_per_atom": -0.42, "energy_above_hull_meV_per_atom": 0, "cohesive_energy_eV_per_atom": 3.97, "band_gap_eV": 0.0, "states_at_fermi_level_per_eV_per_atom": 0.27, "unenhanced_sommerfeld_coefficient_mJ_per_K2_per_mol_of_atoms": 0.63, "density_g_per_cm3": 8.34, "volume_Å3_per_atom": 7.84, "magnetic_order": "antiferromagnetic", "kind_of_order_is_decided_in_this_method": true, "net_moment_μB_per_formula_unit": 0.0, "formation_energy_with_spin_orbit_eV_per_atom": -0.419, "band_gap_with_spin_orbit_eV": 0.0, "states_at_fermi_level_with_spin_orbit_per_eV_per_atom": 0.27, "dimensions_of_bonding": 3, "is_polar": true, "nearest_neighbours_Å": {"Co–H": 1.62, "Hf–H": 2.12, "Zr–H": 2.13}, "neighbours": {"Hf": "9 H at 2.12 to 2.24 Å, 7 Co (2 at 2.77, 4 at 2.83 and 1 at 3.07 Å), 2 Hf at 3.46 Å and 6 Zr (2 at 3.52 and 4 at 3.71 Å)", "Zr": "9 H at 2.13 to 2.25 Å, 7 Co (2 at 2.78, 4 at 2.84 and 1 at 3.05 Å), 2 Zr at 3.46 Å and 6 Hf (2 at 3.52 and 4 at 3.71 Å)", "Co1": "4 H (2 at 1.62 and 2 at 1.73 Å), 2 Co at 2.68 Å, 3 Hf (2 at 2.77 and 1 at 3.07 Å) and 4 Zr at 2.84 Å", "Co2": "4 H (2 at 1.62 and 2 at 1.73 Å), 2 Co at 2.68 Å, 3 Zr (2 at 2.78 and 1 at 3.05 Å) and 4 Hf at 2.83 Å", "H1": "2 Co at 1.73 Å (179° apart), 1 Hf at 2.15 Å and 2 Zr at 2.25 Å", "H2": "2 Co at 1.73 Å (179° apart), 1 Zr at 2.19 Å and 2 Hf at 2.24 Å", "H3": "1 Co at 1.62 Å, 2 Hf at 2.12 Å and 1 Zr at 2.17 Å", "H4": "1 Co at 1.62 Å, 2 Zr at 2.13 Å and 1 Hf at 2.14 Å"}, "lowest_mixture_of_other_formulas": [{"formula": "HfCoH3", "space_group": "Cmcm", "share_of_atoms": 0.5, "formation_energy_eV_per_atom": -0.399, "structure_is_by_analogy": true}, {"formula": "ZrCoH3", "space_group": "Cmcm", "share_of_atoms": 0.5, "formation_energy_eV_per_atom": -0.442, "structure_is_from": "the Materials Project"}], "energy_above_that_mixture_meV_per_atom": 0}, "structure": {"cell": {"a": 4.332, "b": 3.458, "c": 10.465}, "sites": [["Hf", "2a", 0, 0, 0], ["Zr", "2b", 0.5, 0, 0.2647], ["Co", "2a", 0, 0, 0.7068], ["Co", "2b", 0.5, 0, 0.5565], ["H", "2a", 0, 0, 0.2053], ["H", "2b", 0.5, 0, 0.0553], ["H", "4c", 0.2457, 0, 0.443], ["H", "4c", 0.2481, 0, 0.8232]], "relaxed_in": "r²SCAN", "before_relaxation": {"source": "a calculated one, made by putting other elements into a structure from the Materials Project or the Crystallography Open Database and relaxing it with the learned potential PET-OMat", "space_group": "Amm2", "cell": {"a": 4.313, "b": 3.474, "c": 10.423}, "sites": [["Hf", "2a", 0, 0, 0], ["Zr", "2b", 0.5, 0, 0.2668], ["Co", "2a", 0, 0, 0.7061], ["Co", "2b", 0.5, 0, 0.5583], ["H", "2a", 0, 0, 0.2034], ["H", "2b", 0.5, 0, 0.0589], ["H", "4c", 0.2437, 0, 0.4451], ["H", "4c", 0.2501, 0, 0.8229]]}}, "notes_on_the_results": {"notes": ["Through its 9 H, Hf shares edges with 2 Hf, 6 Zr and 5 Co, and corners with 2 Hf and 2 Co. Through its 9 H, Zr shares edges with 6 Hf, 2 Zr and 5 Co, and corners with 2 Zr and 2 Co. Through its 4 H, Co1 shares edges with 1 Hf and 4 Zr, and corners with 2 Hf and 2 Co (Co–H–Co 179°). Through its 4 H, Co2 shares edges with 4 Hf and 1 Zr, and corners with 2 Zr and 2 Co (Co–H–Co 179°).", "The formation energy is relative to hcp Hf, ω-Zr (lower in r²SCAN than its usual form), ferromagnetic fcc Co (lower in r²SCAN than its usual form) and H₂ molecules.", "It has no gap, as the valence and conduction bands overlap, by at least 0.59 eV.", "With spin–orbit coupling it has no gap, as the valence and conduction bands overlap by at least 0.62 eV. Without it there is none, as they overlap by at least 0.59 eV. The two overlaps come from different k-points, so a change in them needn't all be the coupling's."]}, "run_times": {"relaxation_and_ground_state": ["r²SCAN single point, 5 runs (10 atoms): from 19 s (144 k-points, spin-polarised) to 40 s (384 k-points, spin-polarised, light settings) on 4 vCPUs (Intel Xeon), summing to 2.6 min.", "r²SCAN single point, 13 runs (spin-polarised): from 8 s (20 atoms, 210 k-points, light settings) to 2.3 min (20 atoms, 576 k-points) on 16 vCPUs, summing to 7.2 min.", "r²SCAN relaxation, 4 runs (spin-polarised): from 30 s (10 atoms, 480 k-points, 8 steps) to 82 s (20 atoms, 288 k-points, 6 steps) on 16 vCPUs (Intel Xeon), summing to 3.0 min.", "r²SCAN single point with band energies, 2 runs (20 atoms, 576 k-points, spin-polarised): 17 s (bands at 14 k-points) and 2.2 min (bands at 388 k-points) on 16 vCPUs.", "r²SCAN single point with density of states (20 atoms, 128 k-points, 1,024-point k-mesh for the density of states, spin-polarised): 54 s on 16 vCPUs (Intel Xeon).", "r²SCAN+SOC single point with density of states (20 atoms, 128 k-points, 1,024-point k-mesh for the density of states): 2.2 min on 16 vCPUs (Intel Xeon).", "r²SCAN+SOC single point with band energies (20 atoms, 128 k-points, bands at 15 k-points): 16 s on 16 vCPUs (AMD EPYC).", "Together these used 4.5 vCPU-hours."]}}